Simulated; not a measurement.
{"formula": "EuI2", "space_group": "Pbca", "property": "magnetic ground state among collinear orders", "method": {"name": "r²SCAN+rVV10", "program": "dft", "known_error": "On compounds whose moments are Eu's in our tests, it told rightly whether a magnet has a net moment or is an antiferromagnet in 40 of 65, gave a net moment to 25 of the 51 antiferromagnets, and gave moments to all 6 that have no magnetic order. Its competing phases and elements may have used any of our builds. Put on one zero, their energies agreed within 0.13 meV per atom in nine of ten, but about one magnetic run in fifty ended in another state."}, "notes": ["The moments are spins alone, and a site's is that within a sphere whose radius is about 0.4 of its atom's shortest bond.", "A label such as I1 counts that element's sites, in the structure's order.", "The values with spin–orbit coupling rest on a further run, with no atom moved and the spins started along c. All the others leave it out.", "r²SCAN can make the volume of a compound of divalent Eu 5% too small.", "r²SCAN puts europium's filled 4f states too high, so the real gap may be much wider than r²SCAN's.", "With spin–orbit coupling a gap in r²SCAN+rVV10 is usually too narrow, so it needn't be nearer the real one than the gap without."], "caution": "Some of these results are doubtful; see the notes after them.", "structure": {"cell": {"a": 7.791, "b": 14.913, "c": 8.189}, "sites": [["Eu", "8c", 0.2213, 0.1078, 0.0536], ["I", "8c", 0.0078, 0.0379, 0.7287], ["I", "8c", 0.169, 0.701, 0.3963]], "relaxed_in": "r²SCAN+rVV10", "starting_structure": "a calculated one from the Materials Project"}, "values": {"magnetic_order": "ferromagnetic", "kind_of_order_is_decided_in_this_method": true, "net_moment_μB_per_formula_unit": 7.0, "magnetisation_T": 0.69, "site_moments_μB": {"Eu": 6.94, "I1": -0.04, "I2": -0.03}, "with_spin_orbit": {"sizes_of_spin_moments_μB": {"Eu": 6.92}, "net_spin_moment_μB_per_formula_unit": 6.98}, "without_it_on_the_same_k_points": {"sizes_of_spin_moments_μB": {"Eu": 6.94}, "net_spin_moment_μB_per_formula_unit": 7.0}, "list_of_orders": [{"order": "parallel spins", "energy_meV_per_magnetic_atom": 0}, {"order": "spins opposed in 1/4 of the Eu–Eu pairs at 4.80 Å, 1/4 at 5.05 Å, 1/4 at 5.83 Å, 1/4 at 5.90 Å and 1/4 at 6.32 Å", "energy_meV_per_magnetic_atom": 1.1}, {"order": "spins opposed in none of the Eu–Eu pairs at 4.80 Å, none at 5.05 Å, all at 5.83 Å, all at 5.90 Å and none at 6.32 Å", "energy_meV_per_magnetic_atom": 1.1}, {"order": "spins opposed in half of the Eu–Eu pairs at 4.80 Å, none at 5.05 Å, half at 5.83 Å, half at 5.90 Å and none at 6.32 Å", "energy_meV_per_magnetic_atom": 1.5}, {"order": "spins opposed in none of the Eu–Eu pairs at 4.80 Å, all at 5.05 Å, all at 5.83 Å, none at 5.90 Å and all at 6.32 Å", "energy_meV_per_magnetic_atom": 2.6}]}, "ground_state": {"method": "r²SCAN+rVV10", "program": "dft", "energy_above_hull_meV_per_atom": 6}, "notes_on_the_results": {"notes": ["By their coarse meshes of k-points, the list's energies can be several meV off.", "The crystal lies 6 meV per atom above another structure of this formula, a measured one (COD 2017368) in space group Pnma.", "The pairs that I bridges at over 140° are Eu–I–Eu at 6.32 Å (142°).", "This is the lowest state found from 32 collinear starts. The list's distances and energies, per Eu, are from rougher runs with fewer k-points, on the structure relaxed from parallel spins. With the full k-points, and relaxed only where that promised a gain, the best other state lies 1.1 meV per Eu higher. The list leaves out further states, from +1.6 up.", "The ground state's band edges weren't searched for again with spin–orbit coupling, so its gap with that may be too wide."]}}